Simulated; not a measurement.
{"formula": "Sr4Al6O12Te", "space_group": "I-43m", "property": "Seebeck coefficient against doping and temperature", "of": {"carriers": "holes"}, "method": {"name": "Boltzmann equation at a constant relaxation time, on HSE06's bands with spin–orbit coupling, as our own script fitted them to its levels and r²SCAN's", "program": "The DFT code and BoltzTraP2 26.3.1"}, "notes": ["BoltzTraP2 interpolated the bands from 32 k-points that symmetry leaves distinct, and misses further points near the edges by about 1 meV.", "Each mass is that of one parabolic band with as many holes and the same conductivity or Seebeck coefficient.", "While one sign of carrier conducts, the coefficient depends on how the relaxation time changes with energy, and not on its length. The second set of values has scattering in proportion to the density of states, which in doped crystals missed measurements by more, nearly always falling short, and sometimes had the wrong sign.", "The highest power factor is sought among the dopings of 10¹⁷ to 10²¹ per cm³ that give the coefficient the carriers' own sign, and leave the Fermi level within 0.5 eV of the gap.", "Doping only moves the Fermi level in the static crystal's bands, which is crude at 10²¹ per cm³. Phonon drag and polarons are left out, and whether the crystal can be so doped or so heated isn't calculated.", "The remaining notes are on the crystal's structure and ground state.", "The gap in r²SCAN is typically 20 to 30% too narrow, by our tests.", "With spin–orbit coupling a gap in r²SCAN is usually too narrow, so it needn't be nearer the real one than the gap without."], "caution": "Some of these results are doubtful; see the notes after them.", "values": {"net_doping_per_cm3": [1e+18, 1e+19, 1e+20, 1e+21], "seebeck_coefficient_microvolt_per_K": {"300 K": [762, 563, 364, 161], "600 K": [780, 582, 382, 176], "900 K": [785, 586, 387, 180]}, "seebeck_coefficient_with_scattering_by_density_of_states_microvolt_per_K": {"300 K": [760, 562, 364, 171], "600 K": [786, 587, 388, 183], "900 K": [790, 591, 392, 186]}, "conductivity_over_relaxation_time_1e18_per_ohm_m_s": {"300 K": [0.0029, 0.029, 0.29, 2.6], "600 K": [0.0019, 0.019, 0.19, 1.7], "900 K": [0.0014, 0.014, 0.14, 1.2]}, "fermi_level_below_the_valence_band_top_eV": {"300 K": [-0.18, -0.12, -0.06, 0.01], "600 K": [-0.4, -0.28, -0.17, -0.04], "900 K": [-0.63, -0.46, -0.28, -0.09]}, "conductivity_mass_in_electron_masses": {"300 K": [9.6, 9.6, 9.7, 11], "600 K": [15, 15, 15, 16], "900 K": [21, 21, 21, 23]}, "seebeck_mass_in_electron_masses": {"300 K": [8.0, 8.0, 7.9, 6.8], "600 K": [4.6, 4.6, 4.5, 3.9], "900 K": [3.2, 3.2, 3.1, 2.7]}, "highest_power_factor_over_relaxation_time_1e10_W_per_m_K2_s": {"300 K": 7.1, "600 K": 5.5, "900 K": 4.1}, "doping_at_that_power_factor_per_cm3": {"300 K": 7e+20, "600 K": 8e+20, "900 K": 8e+20}, "seebeck_coefficient_at_that_power_factor_microvolt_per_K": {"300 K": 196, "600 K": 202, "900 K": 206}, "gap_of_these_bands_eV": 3.55}, "structure": {"cell": {"a": 9.393}, "sites": [["Sr", "8c", 0.2075, 0.2075, 0.2075], ["Al", "12d", 0.25, 0.5, 0], ["O", "24g", 0.1564, 0.1564, 0.4653], ["Te", "2a", 0, 0, 0]], "relaxed_in": "r²SCAN", "starting_structure": "a calculated one from the Materials Project"}, "ground_state": {"method": "r²SCAN", "program": "dft", "energy_above_hull_meV_per_atom": 0, "magnetic_order": "none"}, "notes_on_the_results": {"notes": ["The holes are so heavy that they may hop rather than move in bands, which the calculation assumes.", "The bands are r²SCAN's, corrected by a fit to HSE06's own levels at 33 k-points. Near the edges the fit misses a point that is left out of it by about 1 meV, on average.", "The bands have a gap of 3.55 eV, against a gap of 3.10 eV in r²SCAN with spin–orbit coupling.", "Within 0.3 eV of their top, the valence bands have maxima at Γ (one valley, shared by 2 bands)."], "on_the_method": {"known_error": "In our only tests with gaps over 1 eV in r²SCAN, on three oxides and TiCoSb, whose gaps reach 2.2 eV, it fell short of all 14 measured coefficients, typically by a third."}}, "run_times": {"this_property": ["r²SCAN+SOC single point with band energies, 4 runs (23 atoms, 3×3×3 k-mesh): from 16 s (bands at 3 k-points) to 53 s (bands at 38 k-points) on 16 vCPUs (AMD EPYC), summing to 1.9 min.", "Gaussian-process model of a hybrid's correction to the bands, 3 runs: 1 s each on 4 vCPUs (AMD EPYC), summing to 3 s.", "HSE06+SOC single point with band energies, 2 runs (23 atoms, 2×2×2 k-mesh, light settings): 7.3 min (bands at 12 k-points) and 13 min (bands at 18 k-points) on 16 vCPUs (AMD EPYC).", "BoltzTraP2, band interpolation and Boltzmann transport (23 atoms, 8 bands, 32 irreducible k-points): 3 s on 4 vCPUs (AMD EPYC).", "BoltzTraP2, band interpolation and search for valleys (23 atoms, 8 bands, 32 irreducible k-points): 2 s on 4 vCPUs (AMD EPYC).", "Together these used 5.9 vCPU-hours."]}}